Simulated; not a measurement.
{"material": "amorphous SiO₂/largely crystalline HfO₂ with an oxide layer of 50% Al and 50% Lu", "family": "dipole layers between amorphous silica and largely crystalline hafnia", "design": {"dopant": "Al", "codopant": "Lu", "share": 50}, "added_cations_1e14_per_cm2": {"Al": 3.63, "Lu": 3.63}, "method": "Learned potentials made this structure. NEP89 quenched the two films, and PET-MAD relaxed them, and then, with every mass set to 25 u, melted the middle of the stack at 5000 K, held it at 3200 K for 4.5 ps, cooled it to 1400 K in 9 ps and then to 100 K, and relaxed it. r²SCAN at 500 eV (PAW, Γ point, dipole correction) then relaxed it for up to 12 steps, towards 0.12 eV/Å. Atoms tagged 0 stayed where the potentials put them, and those tagged 2 moved as one body. The undoped stacks' and crystalline oxides' values were calculated beforehand in the DFT code, with the same PAW files. A threshold shift is the vacuum step of a blank, which is the same stack with a layer of HfO₂, less this stack's.", "check_against_measurements": "This method missed its check: for six elements, differences between mean shifts were 0.32 V off, where 0.25 was allowed and predicting no change gives 0.44. That supports a large change's direction, and not its size. The other quantities are unchecked. Measured with Al alone, in other stacks: +40 mV for each 10¹⁴/cm² (Suarez-Segovia et al., IEEE Electron Device Letters), and +0.12 V for 0.56 nm of its oxide (Zheng et al., IEEE Transactions on Electron Devices, 2022). No measured shift was compared for Lu.", "limits": "There is no silicon channel, gate metal or fixed charge, and the layer was put at the interface by hand. The potentials have no explicit long-range electrostatics. PET-MAD's energies favour large dipoles more than r²SCAN's do, so it probably exaggerates differences between layers. The slab's free faces can set its gap. The melt's height is fixed by an assumed volume for each oxide, which the added thickness mostly repeats.", "note": "This is one small glass. Its step scatters from glass to glass by 0.6 to 1.2 V, depending on the layer, so only the mean of many is a prediction. A state's shares are as the DFT code divides it among the atoms, and another division would give other shares.", "zero_of_the_shifts": "The blank only adds HfO₂ to HfO₂, which should shift nothing, yet its vacuum step lies 0.26 ± 0.05 V from that of the stack with no layer, for an unknown cause. So the zero of these shifts is unsure by about that much, and those from the blank were mostly more negative than the measured ones. This layer's mean shift is negative from the blank and positive from the stack with no layer, so the calculation doesn't show which way it moves a threshold.", "threshold_shift_of_all_cells_V": {"mean": -0.135, "standard_error": 0.084, "cells": 128, "mean_from_the_stack_with_no_layer": 0.13}, "r2SCAN": {"vacuum_step_hafnia_less_silica_eV": -1.345, "slab_gap_eV": 4.324, "highest_filled_state_shares": {"Si": 0.0, "O": 0.95, "Hf": 0.04, "Al": 0.0, "Lu": 0.02}, "lowest_empty_state_shares": {"Si": 0.15, "O": 0.52, "Hf": 0.28, "Al": 0.02, "Lu": 0.03}, "threshold_shift_V": -0.588, "largest_force_left_eV_per_angstrom": 0.118, "dopants": {"Al": {"effective_coordination_number": 4.25, "oxygen_bond_angstrom": 1.801, "share_of_its_oxygens_on_Si": 0.25, "share_of_its_oxygens_on_Hf": 0.69}, "Lu": {"effective_coordination_number": 5.2, "oxygen_bond_angstrom": 2.194, "share_of_its_oxygens_on_Si": 0.37, "share_of_its_oxygens_on_Hf": 0.63}}, "Si_O_Si_bridges": 40, "oxygens_on_one_Si": 15, "O_O_bonds": 0}, "structure_from_the_learned_potentials": {"cell_angstrom": [10.5, 10.5, 28.0], "elements": "Si O O O O Si Si O O O Si O Si O O Si Si O Si Si O O O O O O O Si O O Si O O O O O O O Si O Si Si O O Si O Si O O O O Si O O O O Si O O O Si O O Si O O Si O O Si Si Si O Hf Hf O O O O O O O O Hf O Hf O O O O O Hf O Hf O Hf O O O O O Hf Hf O O Hf Hf O O O O O Hf Hf O O O O Hf Hf O O O O Hf Hf O O O O Hf Hf O O Hf Hf O Hf Hf O O O Hf O O Al Lu O Al Al Lu O O Lu O O Al O O O O O Lu O", "tags": "00000101101101110010101010110010110000110110010101101101111000011010010022122212111111222121212112212111221211122211112212211211122222211221221111111111111111111111", "positions_angstrom": [[2.89, 8.423, 5.63], [7.888, 6.806, 5.978], [8.286, 2.009, 6.956], [9.665, 8.575, 5.482], [4.387, 8.602, 5.055], [7.401, 4.984, 12.107], [6.776, 9.222, 8.512], [4.415, 3.742, 9.481], [1.476, 7.33, 12.14], [8.072, 8.752, 7.648], [7.818, 0.201, 13.481], [10.346, 5.347, 10.513], [1.938, 3.24, 6.697], [7.295, 0.08, 9.202], [7.244, 7.243, 14.995], [9.062, 4.954, 9.596], [1.843, 8.073, 8.171], [3.144, 2.26, 6.217], [6.194, 8.274, 14.295], [1.388, 6.0, 6.172], [6.326, 2.081, 10.397], [4.971, 0.527, 5.465], [4.848, 10.239, 11.178], [1.742, 9.541, 5.273], [9.088, 3.399, 9.224], [8.966, 5.626, 8.166], [7.801, 5.266, 10.596], [2.96, 5.221, 15.588], [0.643, 9.047, 7.63], [0.4, 2.81, 6.393], [9.912, 2.141, 9.795], [2.182, 4.626, 5.934], [3.901, 7.802, 11.304], [5.985, 5.442, 12.483], [7.006, 9.18, 5.22], [5.868, 2.868, 5.909], [1.496, 6.551, 7.703], [10.315, 5.756, 5.874], [2.345, 8.417, 11.302], [6.184, 8.378, 9.839], [8.16, 8.385, 6.053], [7.385, 0.843, 10.604], [8.932, 1.323, 10.759], [10.125, 0.452, 6.002], [8.85, 5.644, 6.543], [1.008, 4.576, 12.884], [0.329, 9.528, 6.092], [1.95, 8.283, 9.731], [4.987, 1.571, 7.968], [8.422, 4.35, 13.104], [2.09, 9.898, 11.919], [9.874, 1.693, 6.974], [7.62, 1.733, 13.839], [7.3, 10.464, 11.956], [2.157, 7.042, 5.195], [5.987, 8.187, 12.673], [5.294, 8.705, 11.245], [2.377, 4.483, 10.679], [6.94, 9.753, 14.503], [5.635, 9.435, 7.385], [4.702, 1.822, 6.376], [6.578, 3.609, 8.271], [3.113, 8.473, 7.247], [0.85, 4.342, 11.287], [8.332, 3.652, 15.897], [1.97, 3.516, 8.282], [2.863, 3.247, 9.628], [10.328, 1.296, 8.459], [8.047, 4.34, 6.079], [5.559, 2.66, 9.072], [7.188, 3.207, 6.801], [5.518, 9.542, 5.771], [3.441, 2.087, 21.118], [10.44, 0.617, 22.511], [1.346, 7.372, 17.668], [6.936, 2.086, 21.122], [5.185, 4.574, 22.888], [5.191, 7.015, 22.938], [4.9, 8.258, 15.303], [5.192, 9.824, 22.884], [1.779, 0.75, 15.623], [1.962, 1.891, 13.015], [3.919, 0.477, 17.113], [3.423, 9.854, 18.807], [10.095, 5.972, 17.599], [0.098, 4.482, 18.804], [10.437, 4.615, 20.93], [10.435, 7.338, 21.125], [10.445, 9.866, 20.926], [5.085, 0.626, 19.302], [1.693, 9.821, 22.882], [3.638, 1.151, 12.092], [3.438, 4.615, 20.932], [3.578, 4.639, 18.783], [10.438, 2.089, 21.124], [5.483, 7.348, 17.532], [10.303, 2.41, 14.302], [3.438, 7.336, 21.128], [8.686, 4.574, 22.886], [8.642, 8.87, 19.342], [6.942, 7.334, 21.119], [3.432, 9.811, 15.473], [10.198, 10.052, 18.759], [1.867, 5.793, 18.792], [1.692, 1.762, 22.934], [3.441, 0.616, 22.509], [1.181, 7.031, 14.084], [8.684, 7.019, 22.945], [1.606, 8.636, 19.31], [9.303, 0.408, 16.829], [8.681, 0.949, 19.172], [3.444, 9.861, 20.927], [6.939, 5.868, 22.515], [8.687, 3.204, 21.413], [5.459, 3.437, 19.181], [0.097, 2.923, 17.462], [3.258, 8.353, 17.336], [10.413, 8.684, 17.239], [6.937, 0.619, 22.513], [8.688, 8.454, 21.41], [5.203, 8.616, 19.17], [1.686, 4.571, 22.886], [8.692, 9.827, 22.878], [8.502, 3.825, 19.011], [8.583, 2.176, 17.468], [1.688, 8.452, 21.41], [1.62, 0.562, 18.554], [6.922, 8.841, 17.276], [4.039, 5.468, 16.775], [5.186, 1.767, 22.94], [5.187, 3.206, 21.413], [5.191, 8.452, 21.411], [1.682, 7.013, 22.94], [6.939, 9.864, 20.93], [10.434, 5.867, 22.516], [6.955, 10.173, 18.843], [3.665, 2.928, 17.589], [1.689, 3.204, 21.41], [3.435, 5.866, 22.518], [1.8, 3.378, 19.307], [8.686, 1.767, 22.94], [6.939, 4.612, 20.931], [1.924, 1.974, 17.173], [1.787, 8.815, 14.62], [6.682, 1.481, 17.492], [8.682, 3.004, 14.285], [0.873, 0.232, 13.713], [0.47, 2.821, 10.82], [1.321, 3.17, 13.983], [6.691, 4.84, 19.088], [8.78, 9.021, 15.793], [9.304, 10.1, 13.834], [4.33, 2.976, 12.45], [8.524, 5.787, 16.098], [2.914, 1.785, 10.216], [3.231, 5.745, 14.07], [5.063, 1.908, 18.085], [5.112, 5.957, 19.095], [7.036, 5.92, 17.642], [9.876, 7.138, 14.838], [1.746, 6.272, 15.948], [2.233, 3.733, 15.441], [3.986, 4.934, 12.247], [4.019, 0.194, 13.904]]}, "structure_after_r2SCAN": {"cell_angstrom": [10.5, 10.5, 28.0], "elements": "Si O O O O Si Si O O O Si O Si O O Si Si O Si Si O O O O O O O Si O O Si O O O O O O O Si O Si Si O O Si O Si O O O O Si O O O O Si O O O Si O O Si O O Si O O Si Si Si O Hf Hf O O O O O O O O Hf O Hf O O O O O Hf O Hf O Hf O O O O O Hf Hf O O Hf Hf O O O O O Hf Hf O O O O Hf Hf O O O O Hf Hf O O O O Hf Hf O O Hf Hf O Hf Hf O O O Hf O O Al Lu O Al Al Lu O O Lu O O Al O O O O O Lu O", "tags": "00000101101101110010101010110010110000110110010101101101111000011010010022122212111111222121212112212111221211122211112212211211122222211221221111111111111111111111", "positions_angstrom": [[2.89, 8.423, 5.63], [7.888, 6.806, 5.978], [8.286, 2.009, 6.956], [9.665, 8.575, 5.482], [4.387, 8.602, 5.055], [7.456, 4.87, 12.082], [6.776, 9.222, 8.512], [4.409, 3.703, 9.528], [1.495, 7.104, 11.971], [8.072, 8.752, 7.648], [7.761, -0.028, 13.357], [10.349, 5.313, 10.468], [1.938, 3.24, 6.697], [7.279, 0.097, 9.151], [7.222, 6.979, 14.753], [9.048, 4.938, 9.581], [1.843, 8.073, 8.171], [3.144, 2.26, 6.217], [6.167, 8.028, 14.11], [1.388, 6.0, 6.172], [6.332, 2.059, 10.393], [4.971, 0.527, 5.465], [4.82, 10.113, 11.029], [1.742, 9.541, 5.273], [9.034, 3.376, 9.241], [8.966, 5.626, 8.166], [7.802, 5.287, 10.589], [2.949, 4.948, 15.349], [0.643, 9.047, 7.63], [0.4, 2.81, 6.393], [9.872, 2.115, 9.79], [2.182, 4.626, 5.934], [3.916, 7.658, 11.183], [6.059, 5.263, 12.569], [7.006, 9.18, 5.22], [5.868, 2.868, 5.909], [1.496, 6.551, 7.703], [10.315, 5.756, 5.874], [2.366, 8.258, 11.251], [6.222, 8.293, 9.762], [8.16, 8.385, 6.053], [7.371, 0.802, 10.575], [8.91, 1.292, 10.767], [10.125, 0.452, 6.002], [8.85, 5.644, 6.543], [0.894, 4.462, 12.86], [0.329, 9.528, 6.092], [1.931, 8.277, 9.707], [4.987, 1.571, 7.968], [8.498, 4.126, 12.974], [2.098, 9.719, 11.879], [9.874, 1.693, 6.974], [7.551, 1.498, 13.725], [7.269, 10.289, 11.821], [2.157, 7.042, 5.195], [6.004, 8.008, 12.492], [5.29, 8.59, 11.119], [2.355, 4.398, 10.672], [6.89, 9.509, 14.36], [5.635, 9.435, 7.385], [4.702, 1.822, 6.376], [6.578, 3.609, 8.271], [3.113, 8.473, 7.247], [0.825, 4.297, 11.25], [8.289, 3.376, 15.704], [1.97, 3.516, 8.282], [2.847, 3.176, 9.614], [10.328, 1.296, 8.459], [8.047, 4.34, 6.079], [5.568, 2.646, 9.071], [7.188, 3.207, 6.801], [5.518, 9.542, 5.771], [3.401, 1.769, 20.823], [10.4, 0.298, 22.216], [1.304, 7.075, 17.423], [6.896, 1.768, 20.828], [5.146, 4.256, 22.593], [5.151, 6.697, 22.644], [4.857, 7.958, 15.076], [5.152, 9.505, 22.589], [1.765, 0.471, 15.425], [1.934, 1.698, 12.871], [3.929, 0.163, 16.87], [3.389, 9.555, 18.54], [10.047, 5.69, 17.342], [0.056, 4.183, 18.521], [10.397, 4.296, 20.636], [10.395, 7.02, 20.831], [10.406, 9.547, 20.632], [5.048, 0.332, 19.052], [1.653, 9.502, 22.587], [3.64, 1.006, 12.003], [3.398, 4.297, 20.638], [3.55, 4.334, 18.502], [10.398, 1.771, 20.83], [5.426, 7.053, 17.274], [10.271, 2.146, 14.122], [3.399, 7.017, 20.834], [8.646, 4.256, 22.592], [8.613, 8.559, 19.044], [6.903, 7.016, 20.825], [3.396, 9.53, 15.242], [10.158, 9.76, 18.49], [1.826, 5.467, 18.508], [1.653, 1.444, 22.64], [3.401, 0.298, 22.214], [1.131, 6.757, 13.888], [8.645, 6.7, 22.651], [1.572, 8.322, 19.036], [9.248, 0.101, 16.605], [8.646, 0.659, 18.935], [3.405, 9.542, 20.633], [6.899, 5.55, 22.22], [8.647, 2.886, 21.118], [5.427, 3.128, 18.891], [0.041, 2.621, 17.195], [3.215, 8.047, 17.075], [10.402, 8.398, 16.969], [6.898, 0.3, 22.219], [8.648, 8.136, 21.116], [5.161, 8.312, 18.893], [1.646, 4.252, 22.592], [8.653, 9.509, 22.584], [8.465, 3.517, 18.743], [8.535, 1.875, 17.244], [1.648, 8.133, 21.116], [1.591, 0.254, 18.304], [6.881, 8.528, 17.015], [4.032, 5.182, 16.526], [5.146, 1.449, 22.646], [5.148, 2.888, 21.118], [5.152, 8.134, 21.117], [1.642, 6.694, 22.646], [6.899, 9.546, 20.635], [10.394, 5.548, 22.222], [6.914, 9.872, 18.563], [3.64, 2.617, 17.323], [1.649, 2.886, 21.116], [3.396, 5.548, 22.223], [1.76, 3.051, 18.999], [8.647, 1.449, 22.645], [6.9, 4.294, 20.637], [1.874, 1.708, 16.968], [1.744, 8.55, 14.41], [6.648, 1.164, 17.228], [8.657, 2.737, 14.112], [0.816, 0.018, 13.557], [0.457, 2.781, 10.78], [1.265, 2.961, 13.821], [6.632, 4.544, 18.811], [8.763, 8.71, 15.568], [9.245, 9.859, 13.662], [4.35, 2.809, 12.365], [8.477, 5.495, 15.857], [2.896, 1.694, 10.134], [3.238, 5.485, 13.851], [5.021, 1.58, 17.796], [5.072, 5.653, 18.845], [6.99, 5.621, 17.38], [9.828, 6.86, 14.61], [1.725, 5.984, 15.707], [2.195, 3.478, 15.258], [4.1, 4.77, 12.066], [4.055, -0.027, 13.742]]}, "run_times": ["melt and quench of 2 cells with the learned potential PET-MAD, 64 runs (164 atoms): 1,995 to 9,779 s each on 4 vCPUs (AMD EPYC, Intel Xeon).", "r²SCAN relaxation, 128 runs (164 atoms): 112 to 1,323 s each on 16 vCPUs (AMD EPYC, Intel Xeon).", "HSE06 single point, 4 runs (164 atoms): 465 to 847 s each on 16 vCPUs (AMD EPYC, Intel Xeon)."]}